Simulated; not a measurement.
{"series": "Ions by the loss of Br from CHₙBr, in the gas", "what_changes": "the number of H ligands, n", "about": "These values are gathered from the members' own records, and the series may have further members that aren't given here. A pair of members is compared in the methods that have both. The methods disagree on it if two put it in opposite orders, each by more than any stated margin, and it's otherwise too close to tell if one is within that margin. Signs are counted likewise. A percentage is null where the mean size is within the margin. Agreement between methods doesn't show that they're right.", "quantities": [{"quantity": "the threshold at 0 K of dissociative attachment, with the electron on what is lost, in eV", "methods_and_checks": ["A threshold is the least energy that an electron has to bring for the parts at rest, with no barrier or resonance calculated, and a negative one means that the step gives out energy. Single points in PySCF, in a triple-zeta basis with diffuse functions (quadruple zeta for CCSD(T)), on ωB97X-D3(BJ) structures, with a shared spin–orbit shift and, unless the value is vertical, zero-point energy. A member may never have been made. Each ion has the lowest form that any start reached. Other isomers weren't searched for, and may lie lower. Thresholds of attachment aren't checked against measurements."], "members": [{"member": "e⁻ + CBr → C + Br⁻", "ωB97M-V": 0.08, "PBE0-D3(BJ)": 0.3, "r²SCAN-D4": 0.26, "B2GP-PLYP-D3(BJ)": 0.04, "CCSD(T)": 0.06}, {"member": "e⁻ + CHBr → CH + Br⁻", "note": "The methods disagree on the spin of CHBr: the triplet is lower in PBE0-D3(BJ), by up to 0.05 eV. The relaxed CHBr is taken as the singlet in every method. In the reference determinant of CCSD(T), CHBr is a mixture of spins (⟨S²⟩ is 0.43, against 0.00 for a pure singlet), which makes CCSD(T) less sure.", "ωB97M-V": 0.08, "PBE0-D3(BJ)": 0.18, "r²SCAN-D4": 0.34, "B2GP-PLYP-D3(BJ)": 0.01, "CCSD(T)": 0.01}, {"member": "e⁻ + CH2Br → CH2 + Br⁻", "ωB97M-V": 0.12, "PBE0-D3(BJ)": 0.2, "r²SCAN-D4": 0.07, "B2GP-PLYP-D3(BJ)": 0.09, "CCSD(T)": 0.08}, {"member": "e⁻ + CH3Br → CH3 + Br⁻", "ωB97M-V": -0.33, "PBE0-D3(BJ)": -0.32, "r²SCAN-D4": -0.51, "B2GP-PLYP-D3(BJ)": -0.39, "CCSD(T)": -0.36}], "agreement": {"margin": 0.05, "all methods": {"on_each_member's_sign": {"agree": 2, "disagree": 0, "too_close_to_tell": 2}, "on_each_pair's_order": {"agree": 3, "disagree": 2, "too_close_to_tell": 1}}, "PBE0-D3(BJ) against ωB97M-V": {"on_each_member's_sign": {"agree": 4, "disagree": 0}, "on_each_pair's_order": {"agree": 3, "disagree": 0, "too_close_to_tell": 3}, "mean_difference": 0.102, "mean_absolute_difference_as_percent_of_the_mean_size": 67.2, "mean_absolute_difference_in_changes_between_members_as_percent_of_their_mean_size": 48.1}, "r²SCAN-D4 against ωB97M-V": {"on_each_member's_sign": {"agree": 4, "disagree": 0}, "on_each_pair's_order": {"agree": 3, "disagree": 0, "too_close_to_tell": 3}, "mean_difference": 0.0525, "mean_absolute_difference_as_percent_of_the_mean_size": 109.8, "mean_absolute_difference_in_changes_between_members_as_percent_of_their_mean_size": 114.8}, "B2GP-PLYP-D3(BJ) against ωB97M-V": {"on_each_member's_sign": {"agree": 2, "disagree": 0, "too_close_to_tell": 2}, "on_each_pair's_order": {"agree": 3, "disagree": 0, "too_close_to_tell": 3}, "mean_difference": -0.05, "mean_absolute_difference_as_percent_of_the_mean_size": 32.8, "mean_absolute_difference_in_changes_between_members_as_percent_of_their_mean_size": 10.4}, "CCSD(T) against ωB97M-V": {"on_each_member's_sign": {"agree": 3, "disagree": 0, "too_close_to_tell": 1}, "on_each_pair's_order": {"agree": 3, "disagree": 0, "too_close_to_tell": 3}, "mean_difference": -0.04, "mean_absolute_difference_as_percent_of_the_mean_size": 26.2, "mean_absolute_difference_in_changes_between_members_as_percent_of_their_mean_size": 11.9}}}, {"quantity": "the threshold at 0 K of dissociative ionisation, in eV", "methods_and_checks": ["A threshold is the least energy that an electron has to bring for the parts at rest, with no barrier or resonance calculated, and a negative one means that the step gives out energy. Single points in PySCF, in a triple-zeta basis with diffuse functions (quadruple zeta for CCSD(T)), on ωB97X-D3(BJ) structures, with a shared spin–orbit shift and, unless the value is vertical, zero-point energy. A member may never have been made. Each ion has the lowest form that any start reached. Other isomers weren't searched for, and may lie lower. The check that follows covers only the members that are marked as within it. On 16 measured thresholds of dissociative ionisation (of halomethanes, three hydrides and three carbonyls), ωB97M-V is off by a mean of 0.25 eV (2.1%), which passes the limit of 3% that was set beforehand, as do its trends."], "members": [{"member": "e⁻ + CBr → C⁺ + Br + 2 e⁻", "ωB97M-V": 14.62, "PBE0-D3(BJ)": 15.08, "r²SCAN-D4": 15.26, "B2GP-PLYP-D3(BJ)": 14.6, "CCSD(T)": 14.52}, {"member": "e⁻ + CHBr → CH⁺ + Br + 2 e⁻", "note": "It's within the check. The methods disagree on the spin of CHBr: the triplet is lower in PBE0-D3(BJ), by up to 0.05 eV. The relaxed CHBr is taken as the singlet in every method. In the reference determinant of CCSD(T), CHBr is a mixture of spins (⟨S²⟩ is 0.43, against 0.00 for a pure singlet), which makes CCSD(T) less sure.", "ωB97M-V": 13.98, "PBE0-D3(BJ)": 14.43, "r²SCAN-D4": 14.61, "B2GP-PLYP-D3(BJ)": 14.02, "CCSD(T)": 13.86}, {"member": "e⁻ + CH2Br → CH2⁺ + Br + 2 e⁻", "ωB97M-V": 13.63, "PBE0-D3(BJ)": 13.94, "r²SCAN-D4": 14.0, "B2GP-PLYP-D3(BJ)": 13.58, "CCSD(T)": 13.68}, {"member": "e⁻ + CH3Br → CH3⁺ + Br + 2 e⁻", "note": "It's within the check.", "ωB97M-V": 12.64, "PBE0-D3(BJ)": 12.93, "r²SCAN-D4": 12.97, "B2GP-PLYP-D3(BJ)": 12.62, "CCSD(T)": 12.71}], "agreement": {"margin": 0.05, "all methods": {"on_each_member's_sign": {"agree": 4, "disagree": 0}, "on_each_pair's_order": {"agree": 6, "disagree": 0}}, "PBE0-D3(BJ) against ωB97M-V": {"on_each_member's_sign": {"agree": 4, "disagree": 0}, "on_each_pair's_order": {"agree": 6, "disagree": 0}, "mean_difference": 0.377, "mean_absolute_difference_as_percent_of_the_mean_size": 2.8, "mean_absolute_difference_in_changes_between_members_as_percent_of_their_mean_size": 10.3}, "r²SCAN-D4 against ωB97M-V": {"on_each_member's_sign": {"agree": 4, "disagree": 0}, "on_each_pair's_order": {"agree": 6, "disagree": 0}, "mean_difference": 0.492, "mean_absolute_difference_as_percent_of_the_mean_size": 3.6, "mean_absolute_difference_in_changes_between_members_as_percent_of_their_mean_size": 18.9}, "B2GP-PLYP-D3(BJ) against ωB97M-V": {"on_each_member's_sign": {"agree": 4, "disagree": 0}, "on_each_pair's_order": {"agree": 6, "disagree": 0}, "mean_difference": -0.0125, "mean_absolute_difference_as_percent_of_the_mean_size": 0.2, "mean_absolute_difference_in_changes_between_members_as_percent_of_their_mean_size": 4.3}, "CCSD(T) against ωB97M-V": {"on_each_member's_sign": {"agree": 4, "disagree": 0}, "on_each_pair's_order": {"agree": 6, "disagree": 0}, "mean_difference": -0.025, "mean_absolute_difference_as_percent_of_the_mean_size": 0.6, "mean_absolute_difference_in_changes_between_members_as_percent_of_their_mean_size": 11.4}}}, {"quantity": "the threshold at 0 K of dissociative attachment, with the electron on what remains, in eV", "methods_and_checks": ["A threshold is the least energy that an electron has to bring for the parts at rest, with no barrier or resonance calculated, and a negative one means that the step gives out energy. Single points in PySCF, in a triple-zeta basis with diffuse functions (quadruple zeta for CCSD(T)), on ωB97X-D3(BJ) structures, with a shared spin–orbit shift and, unless the value is vertical, zero-point energy. A member may never have been made. Each ion has the lowest form that any start reached. Other isomers weren't searched for, and may lie lower. Thresholds of attachment aren't checked against measurements."], "members": [{"member": "e⁻ + CBr → C⁻ + Br", "ωB97M-V": 1.99, "PBE0-D3(BJ)": 2.16, "r²SCAN-D4": 2.11, "B2GP-PLYP-D3(BJ)": 2.1, "CCSD(T)": 2.08}, {"member": "e⁻ + CHBr → CH⁻ + Br", "note": "The methods disagree on the spin of CHBr: the triplet is lower in PBE0-D3(BJ), by up to 0.05 eV. The relaxed CHBr is taken as the singlet in every method. In the reference determinant of CCSD(T), CHBr is a mixture of spins (⟨S²⟩ is 0.43, against 0.00 for a pure singlet), which makes CCSD(T) less sure.", "ωB97M-V": 2.07, "PBE0-D3(BJ)": 2.05, "r²SCAN-D4": 2.14, "B2GP-PLYP-D3(BJ)": 2.05, "CCSD(T)": 2.07}, {"member": "e⁻ + CH2Br → CH2⁻ + Br", "ωB97M-V": 2.7, "PBE0-D3(BJ)": 2.91, "r²SCAN-D4": 2.87, "B2GP-PLYP-D3(BJ)": 2.77, "CCSD(T)": 2.7}, {"member": "e⁻ + CH3Br → CH3⁻ + Br", "ωB97M-V": 2.85, "PBE0-D3(BJ)": 3.02, "r²SCAN-D4": 2.95, "B2GP-PLYP-D3(BJ)": 2.89, "CCSD(T)": 2.85}], "agreement": {"margin": 0.05, "all methods": {"on_each_member's_sign": {"agree": 4, "disagree": 0}, "on_each_pair's_order": {"agree": 5, "disagree": 1}}, "PBE0-D3(BJ) against ωB97M-V": {"on_each_member's_sign": {"agree": 4, "disagree": 0}, "on_each_pair's_order": {"agree": 5, "disagree": 1}, "mean_difference": 0.133, "mean_absolute_difference_as_percent_of_the_mean_size": 5.9, "mean_absolute_difference_in_changes_between_members_as_percent_of_their_mean_size": 21.5}, "r²SCAN-D4 against ωB97M-V": {"on_each_member's_sign": {"agree": 4, "disagree": 0}, "on_each_pair's_order": {"agree": 5, "disagree": 0, "too_close_to_tell": 1}, "mean_difference": 0.115, "mean_absolute_difference_as_percent_of_the_mean_size": 4.8, "mean_absolute_difference_in_changes_between_members_as_percent_of_their_mean_size": 10.0}, "B2GP-PLYP-D3(BJ) against ωB97M-V": {"on_each_member's_sign": {"agree": 4, "disagree": 0}, "on_each_pair's_order": {"agree": 5, "disagree": 0, "too_close_to_tell": 1}, "mean_difference": 0.05, "mean_absolute_difference_as_percent_of_the_mean_size": 2.5, "mean_absolute_difference_in_changes_between_members_as_percent_of_their_mean_size": 13.1}, "CCSD(T) against ωB97M-V": {"on_each_member's_sign": {"agree": 4, "disagree": 0}, "on_each_pair's_order": {"agree": 5, "disagree": 0, "too_close_to_tell": 1}, "mean_difference": 0.0225, "mean_absolute_difference_as_percent_of_the_mean_size": 0.9, "mean_absolute_difference_in_changes_between_members_as_percent_of_their_mean_size": 8.4}}}]}